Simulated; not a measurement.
{"formula": "Cs3ScNp2Se6", "space_group": "C2/m", "property": "magnetic ground state among collinear orders", "method": {"name": "r²SCAN+rVV10", "program": "dft", "known_error": "On compounds of Ce, Yb and the actinides in our tests, it told rightly whether a magnet has a net moment or is an antiferromagnet in 29 of 41, and gave moments to 30 of 43 that have no magnetic order."}, "notes": ["The moments are spins alone, and a site's is that within a sphere whose radius is about 0.4 of its atom's shortest bond.", "The values with spin–orbit coupling rest on a further run, with no atom moved and the spins started along c. All the others leave it out. A small change in an actinide's spin doesn't show that the coupling matters little.", "A partly filled 5f shell has several states in r²SCAN, and a calculation can end in one that is up to 0.1 eV per atom above the lowest, with another gap and another ranking of the magnetic orders.", "The moments on neptunium are the spins alone, without the orbital moment, which opposes the spin and is usually as large or larger. The real moments on neptunium, and their order, may be quite different, or they may vanish.", "r²SCAN puts the filled 5f levels of neptunium too high and the empty ones too low, so the real gap may be much wider than r²SCAN's.", "The ground state's two gaps alone don't show whether spin–orbit coupling has inverted the bands.", "With spin–orbit coupling a gap in r²SCAN+rVV10 is usually too narrow, unless the bands are inverted, so it needn't be nearer the real one than the gap without."], "caution": "Some of these results are doubtful; see the notes after them.", "values": {"magnetic_order": "ferromagnetic", "kind_of_order_is_decided_in_this_method": false, "net_moment_μB_per_formula_unit": 8.0, "magnetisation_T": 0.24, "site_moments_μB": {"Sc": 0.05, "Np": 3.72}, "with_spin_orbit": {"sizes_of_spin_moments_μB": {"Np": 3.57}, "net_spin_moment_μB_per_formula_unit": 7.75}, "without_it_on_the_same_k_points": {"sizes_of_spin_moments_μB": {"Np": 3.72}, "net_spin_moment_μB_per_formula_unit": 8.0}}, "structure": {"cell": {"a": 7.343, "b": 12.715, "c": 8.636, "beta": 106.48}, "sites": [["Cs", "2a", 0, 0, 0], ["Cs", "4g", 0, 0.3296, 0], ["Sc", "2d", 0, 0.5, 0.5], ["Np", "4h", 0, 0.1663, 0.5], ["Se", "4i", 0.2471, 0, 0.6866], ["Se", "8j", 0.2191, 0.3424, 0.6846]], "relaxed_in": "r²SCAN+rVV10", "starting_structure": "a calculated one from the Alexandria database"}, "ground_state": {"method": "r²SCAN+rVV10", "program": "dft", "energy_above_hull_meV_per_atom": 14}, "notes_on_the_results": {"notes": ["By their coarse meshes of k-points, the list's energies can be several meV off.", "The magnetic order is undecided, since the lowest states are too close to rank with confidence. One of them has opposed spins and no net moment, and the values are for another.", "This is the lowest state found from 13 collinear starts. The list's distances and energies, per Np, are from rougher runs with fewer k-points, on the structure relaxed from parallel spins. With the two compared states relaxed and with the full k-points, the best other state lies within 0.1 meV per Np of it. The gap depends on the order: in r²SCAN+rVV10 and on the same k-points, another state, with opposed spins and no net moment, has a gap that is 0.12 eV wider. The list leaves out further states, from +3.0 up."]}}